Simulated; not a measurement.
{"series": "Guests making the same hops into vacancies of amorphous WN, in which only the guest changes", "guest": "Li", "host": "amorphous WN", "what": "One Li atom on a site of W, hopping into a vacancy of that site's element beside it. A real glass needn't diffuse by vacancies, which can close up, above all when it's warm.", "method": "Plane-wave PAW DFT in our DFT code, in neutral cells at the host's own lattice, with a Gaussian smearing of 0.1 eV and no vibrational terms. r²SCAN relaxed the atoms to about 0.025 eV/Å, and ran climbing-image elastic bands to 0.06, at the one k-point (¼, ¼, ¼) and without the program's default test that a top has only one unstable direction. Its energies are single points with a search for lower electronic states, on a shifted 2×2×2 mesh, with a smooth cutoff centred on 510 eV, and are extrapolated to no smearing. PBEsol and RPBE have the same structures, scaled to the host's volume in that functional, with no relaxation or search of their own, so a very low barrier can come out negative. They start from r²SCAN's state, or for a foreign guest from V to Ni afresh, with a moment on it.", "search": "The learned potential PET-MAD-S 1.6 tried 24 random vacancies, each with up to three of its nearest like atoms. 24 stayed open at both ends of a hop with a barrier, and each took its easiest such hop. r²SCAN ran 12 of them for the host's own atom, and these are among those that it confirmed. So they aren't a fair sample of all its sites, and probably favour that atom over a guest. A guest starts from that atom's band. The potential also relaxed three bowed paths for it, and r²SCAN ran the lowest that went another way, if that was about as low. Other neighbours' hops, and the vacancy's way back round the guest, weren't tried.", "definitions": "The substitution energy is that of exchanging a host atom for the guest, with both elements as reservoirs. It and the binding count from any lower state to which the host relaxed once its atom was put back (host_settled_by_eV). A vacancy's formation energy is against its own element too. The binding is positive where the guest makes the vacancy cheaper to form. The barrier is the path's top over its start. The activation over the host's own atom is the guest's barrier, less that atom's on the same hop and less the binding. An element's reference is its crystal, relaxed in each functional: body-centred cubic Li; body-centred cubic W. A rate is (kT/h) exp(−barrier/kT), with that prefactor assumed, for a guest that is already at the start. It ignores the hop back, and so is no rate of diffusion. Neighbours lie within 0.45 Å of the sum of the two covalent radii. Charges and volumes are Bader's, and are null where the program warned of unstable basins at or beside the guest, and for Be, whose charges proved erratic. Moments are Hirshfeld's, and in a host that is otherwise no magnet a small one on the cell alone may be an artefact. atoms_near lists those within 3.6 Å of the guest, by their x, y and z from it in Å. band is at the one k-point, and gives each image's distance of the guest from its start in Å, and its energy in eV. Of the other bands, an unfinished one was usually stopped as too high, so its top is no saddle, and one to no well ends under 0.05 eV below its top. band's_warnings are the program's own codes. estimated_change_at_a_relaxed_volume_eV comes from the pressures and the bulk modulus, and isn't included in any value.", "lab_check": "This sort of host hasn't been checked. In metallic glasses, changes between guests in the main method's mean activation over the host's own atom missed those in measured activation energies of diffusion by 105% of their size.", "known_errors": "Sites differ, and one guest's barriers in one host scatter by a median 60% of their mean. A missed path leaves a barrier too high. Twice as many bowed paths from another seed moved 48 barriers by a mean of 0.000 eV (0.0% of their mean size). Going from the one k-point to the mesh moved 1309 barriers of voids and vacancies by a mean of 0.05 eV (5% of their mean size), and a 3×3×3 mesh then moved 16 voids' barriers by a mean of 0.02 eV (1% of their mean size). VASP's r²SCAN, on the same structures, differed from 23 barriers by a mean of 0.005 eV (0.5% of their mean size). The test of a top's order left 13 voids' barriers unchanged, 12 of them in metallic glasses. Three more, in trial cells of nitrides, gave no comparison, as the repeat found a lower start. No larger cell was tried.", "the_host": {"cells": "3 periodic cells with no surface, chosen from four or five for a low energy and no strong Bragg peak, though so small a cell can be partly ordered or demixed. Learned potentials quenched them from the melt (NEP89, under 1 GPa, at about 200 and 500 K/ps; PET-MAD-S 1.6 at about 300 K/ps), with springs to keep hot anions from pairing. The learned PET-MAD-S 1.6 annealed each briefly and kept whichever of 360 or more local disturbances, swaps of unlike atoms among them, lowered it, and r²SCAN relaxed it to about zero stress. Such a glass can still settle further, and a deposited film can be more porous, less pure or crystalline.", "atoms_in_a_cell": {"N": 56, "W": 56}, "in_r²SCAN_without_spin": {"density_g_cm3": 14.01, "one_cell's_rough_bulk_modulus_GPa": 280, "states_at_the_Fermi_level_per_eV_and_atom": 0.3, "mean_Bader_charges_e": {"N": -1.47, "W": 1.47}}}, "over_the_hops": {"on_W_sites": {"substitution_energy_eV": {"count": 4, "mean": {"r²SCAN": -0.98, "PBEsol": -0.56, "RPBE": -1.0}, "r²SCAN's_range": [-1.45, -0.47], "r²SCAN's_standard_error": 0.24, "methods'_agreement_beyond_0.05_eV": {"on_each_member's_sign": {"agree": 3, "disagree": 1}, "on_each_pair's_order": {"agree": 6, "disagree": 0}}}, "binding_to_the_vacancy_eV": {"count": 1, "mean": {"r²SCAN": -0.78, "PBEsol": -0.74, "RPBE": -0.62}, "methods'_agreement_beyond_0.05_eV": {"on_each_member's_sign": {"agree": 1, "disagree": 0}}}, "barrier_eV": null, "activation_over_the_host's_own_atom_eV": null}}, "hops": [{"hop": 1, "cell": 1, "between_sites_of": "W", "no_barrier": "From both sites the guest relaxed to within 1 Å of one place, so it makes no hop between them.", "no_binding": "The guest's places with and without the vacancy are 2.3 Å apart, so the difference between two sites would count as binding.", "doubts": ["At the start, the guest lies over 1 Å from its place in the hop of the host's own atom."], "substitution_energy_eV": {"r²SCAN": -1.34, "PBEsol": -0.88, "RPBE": -1.21}, "barrier_of_the_host's_own_atom_eV": {"r²SCAN": 0.86, "PBEsol": 0.86, "RPBE": 0.79}, "vacancy's_formation_energy_with_no_guest_eV": {"PBEsol": 2.28, "RPBE": 1.37}, "in_r²SCAN": {"with_no_vacancy": {"distance_from_the_site_Å": 0.2, "neighbours": {"N": {"count": 5, "shortest_Å": 2.08, "mean_Å": 2.24}, "W": {"count": 10, "shortest_Å": 2.83, "mean_Å": 3.04}}, "charge_e": 0.88, "volume_Å³": 3.0, "moment_μB": 0.0}, "at_the_start": {"neighbours": {"N": {"count": 4, "shortest_Å": 1.94, "mean_Å": 2.11}, "W": {"count": 6, "shortest_Å": 2.85, "mean_Å": 3.04}}, "charge_e": 0.88, "volume_Å³": 3.1, "moment_μB": 0.0, "atoms_near": "N -1.09 0.07 -1.61; N 1.14 1.54 -0.82; N -1.58 0.48 1.36; N 1.98 -0.91 0.62; W -1.02 -0.72 2.56; N -1.23 -2.59 -0.46; W 2.76 0.95 -0.05; W -0.11 2.01 -2.11; W 1.70 0.08 2.41; N -1.43 2.57 -0.66; N 1.78 -1.65 -2.10; W 0.20 -1.10 -3.04; W -2.79 1.10 -1.46; N 0.22 1.19 3.12; W -2.34 -1.61 -1.86; W 0.68 -3.22 -0.93; W 1.54 -2.57 1.85"}}}, {"hop": 2, "cell": 1, "between_sites_of": "W", "no_barrier": "The guest hardly rests at its start, as its path rises by under 0.05 eV, on the band or in the single points.", "substitution_energy_eV": {"r²SCAN": -0.67, "PBEsol": -0.36, "RPBE": -0.78}, "binding_to_the_vacancy_eV": {"r²SCAN": -0.78, "PBEsol": -0.74, "RPBE": -0.62}, "barrier_of_the_host's_own_atom_eV": {"r²SCAN": 0.85, "PBEsol": 0.78, "RPBE": 0.73}, "vacancy's_formation_energy_with_no_guest_eV": {"r²SCAN": 1.59, "PBEsol": 1.97, "RPBE": 1.27}, "in_r²SCAN": {"with_no_vacancy": {"distance_from_the_site_Å": 0.6, "neighbours": {"N": {"count": 4, "shortest_Å": 2.05, "mean_Å": 2.2}, "W": {"count": 7, "shortest_Å": 2.8, "mean_Å": 3.03}}, "charge_e": 0.89, "volume_Å³": 3.2, "moment_μB": 0.0}, "at_the_start": {"neighbours": {"N": {"count": 3, "shortest_Å": 1.93, "mean_Å": 2.08}, "W": {"count": 4, "shortest_Å": 2.86, "mean_Å": 3.02}}, "charge_e": 0.89, "volume_Å³": 3.4, "moment_μB": 0.0, "atoms_near": "N -1.05 -0.50 1.55; N -1.03 -0.77 -1.58; N 1.20 1.15 1.55; N 2.45 0.11 -0.86; W 2.00 2.05 -0.06; W -1.14 -2.40 1.24; W -0.42 -2.77 -1.34; W -1.25 0.68 -2.84; N 1.11 -2.03 -2.24; N -3.11 1.31 -0.09; W 0.31 2.92 1.68; N -3.11 -1.75 -0.04"}}}, {"hop": 3, "cell": 2, "between_sites_of": "W", "no_barrier": "From both sites the guest relaxed to within 1 Å of one place, so it makes no hop between them.", "no_binding": "The guest's places with and without the vacancy are 2.0 Å apart, so the difference between two sites would count as binding.", "doubts": ["At the start, the guest lies over 1 Å from its place in the hop of the host's own atom."], "substitution_energy_eV": {"r²SCAN": -1.45, "PBEsol": -1.06, "RPBE": -1.38}, "barrier_of_the_host's_own_atom_eV": {"r²SCAN": 1.75, "PBEsol": 1.77, "RPBE": 1.7}, "vacancy's_formation_energy_with_no_guest_eV": {"r²SCAN": 1.21, "PBEsol": 1.61, "RPBE": 0.85}, "in_r²SCAN": {"with_no_vacancy": {"distance_from_the_site_Å": 0.4, "neighbours": {"N": {"count": 4, "shortest_Å": 2.01, "mean_Å": 2.08}, "W": {"count": 7, "shortest_Å": 2.81, "mean_Å": 3.04}}, "charge_e": 0.89, "volume_Å³": 3.0, "moment_μB": 0.0}, "at_the_start": {"neighbours": {"N": {"count": 3, "shortest_Å": 1.92, "mean_Å": 2.03}, "W": {"count": 5, "shortest_Å": 3.01, "mean_Å": 3.18}}, "charge_e": 0.89, "volume_Å³": 3.3, "moment_μB": 0.0, "atoms_near": "N -1.60 0.21 1.03; N 1.18 1.39 0.63; N 0.02 0.04 -2.23; N 1.80 -1.19 1.18; W 0.80 -1.82 -2.26; W 2.91 0.55 1.00; W 1.62 -2.70 -0.04; W -2.64 -1.02 1.59; N -2.29 -2.34 0.17; W 0.61 2.44 2.20; N -1.37 -1.95 -2.38; W 0.79 1.64 -2.93; W -1.86 0.16 -2.92; N -1.81 3.00 -0.25; N 2.60 -0.92 -2.17; W 2.07 2.77 -0.82"}}}, {"hop": 4, "cell": 3, "between_sites_of": "W", "no_barrier": "From both sites the guest relaxed to within 1 Å of one place, so it makes no hop between them.", "no_binding": "The guest's places with and without the vacancy are 2.1 Å apart, so the difference between two sites would count as binding.", "doubts": ["At the start, the guest lies over 1 Å from its place in the hop of the host's own atom."], "substitution_energy_eV": {"r²SCAN": -0.47, "PBEsol": 0.07, "RPBE": -0.62}, "barrier_of_the_host's_own_atom_eV": {"r²SCAN": 1.4, "PBEsol": 1.37, "RPBE": 1.48}, "vacancy's_formation_energy_with_no_guest_eV": {"r²SCAN": 0.33, "PBEsol": 0.96, "RPBE": -0.12}, "in_r²SCAN": {"with_no_vacancy": {"distance_from_the_site_Å": 0.1, "neighbours": {"N": {"count": 5, "shortest_Å": 1.93, "mean_Å": 2.1}, "W": {"count": 7, "shortest_Å": 2.53, "mean_Å": 2.99}}, "charge_e": 0.87, "volume_Å³": 2.7, "moment_μB": 0.0}, "at_the_start": {"neighbours": {"N": {"count": 5, "shortest_Å": 1.98, "mean_Å": 2.13}, "W": {"count": 5, "shortest_Å": 2.93, "mean_Å": 3.16}}, "charge_e": 0.89, "volume_Å³": 3.0, "moment_μB": 0.0, "atoms_near": "N 1.20 0.16 -1.57; N -1.76 0.40 -0.83; N 0.64 1.76 0.77; N 1.31 -0.72 1.72; N -1.48 -1.38 1.27; N 1.16 -2.58 -0.17; W 0.17 -2.33 1.78; W 2.40 1.02 1.65; N -0.74 -2.01 -2.28; W -3.08 -0.19 0.66; W 0.60 -0.73 -3.15; W -2.08 -0.40 -2.56; W 0.02 2.45 2.47; W 3.05 0.41 -1.78; N -0.88 0.85 3.37; W 0.89 3.47 -0.31"}}}], "run_times": ["r²SCAN relaxations and elastic bands in our DFT code, for a hop into a vacancy, 8 runs (111 atoms): 14 to 55 s each on one H200.", "searches for lower electronic states, and single points in r²SCAN, PBEsol and RPBE, in our DFT code, 14 runs (111 to 112 atoms): 27 to 101 s each on one H200.", "a search for paths on the learned potential PET-MAD-S 1.6, 4 runs (111 atoms): 86 to 819 s each on 4 vCPUs (AMD EPYC, Intel Xeon).", "r²SCAN relaxations in our DFT code, of a guest on the host's site, 4 runs (112 atoms): 167 to 372 s each on 8 vCPUs (AMD EPYC).", "r²SCAN relaxation of an element's crystal in our DFT code, 2 runs (1 atoms): 8 to 9 s each on 8 vCPUs (AMD EPYC).", "PBEsol relaxation of an element's crystal in our DFT code, 2 runs (1 atoms): 7 s each on 8 vCPUs (AMD EPYC).", "RPBE relaxation of an element's crystal in our DFT code, 2 runs (1 atoms): 6 to 8 s each on 8 vCPUs (AMD EPYC).", "searches for lower electronic states, and single points in r²SCAN, PBEsol and RPBE, in our DFT code, 2 runs (112 atoms): 30 to 36 s each on one H100."]}